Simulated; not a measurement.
{"property": "adsorption energy beyond DFT", "adsorbate": "SiH4", "adsorbate_name": "silane", "adsorbate_formula": "H4Si", "surface": "bare rutile SnO₂(110)", "series": ["Adsorption of the hydrides of Si, P, S and Cl on bare rutile SnO₂(110), changing the element", "Adsorption of the chlorosilanes on bare rutile SnO₂(110), changing the number of Cl", "Adsorption of the methylsilanes on bare rutile SnO₂(110), changing the number of methyl groups", "Adsorption of the dimethylaminosilanes on bare rutile SnO₂(110), changing the number of amino groups", "Adsorption of the compounds SiX4 on bare rutile SnO₂(110), changing the ligands", "Adsorption of the compounds MH4 on bare rutile SnO₂(110), changing the central atom M", "Adsorption of SiH4 on bare oxides, changing the oxide", "Adsorption of SiH4 on the bare (110) faces of rutile oxides, changing the metal", "Adsorption of SiH4 on rutile SnO₂(110), changing how the surface is ended"], "definition": "The energy of the slab with one adsorbate, less those of the relaxed clean slab and the free adsorbate, so that a negative one means binding. It has no zero-point, thermal or spin–orbit term.", "slab": "The slab was cut from the bulk crystal, with 4 trilayers, of which the lowest 2 are held. Its back is bare and relaxed. Its cell has 96 O and 48 Sn, and one adsorbate on one side, which is 0.78 per nm².", "structures": "A value beyond DFT is from single points on r²SCAN+rVV10's lattice and structures, and not at its own minimum. The structure with the adsorbate is the lowest found in which it stays whole, from poses that learned potentials proposed. Its H is near enough to the surface's Sn for a long or partial bond.", "methods": {"RPA": "Exact exchange and the RPA's correlation on PBEsol's orbitals, with PAW, cutoffs of 570 eV for the orbitals and 200 eV for the response, and the DFT code's own corrections for that cutoff and for the mesh. It takes the whole slab, without spin, in a cell 26 Å high, with the Γ point, and the free adsorbate in a box. rSE adds renormalised single excitations.", "the functionals": "Plane-wave PAW DFT, with a dipole correction and Gaussian smearing of 0.01 eV, extrapolated to none. r²SCAN+rVV10 relaxed the slabs at a cutoff of 570 eV with the Γ point. rev-vdW-DF2, RPBE-D3, HSE06-D3 and ωB97M-V are self-consistent single points on those structures, at 510 eV (570 for ωB97M-V). D3 is the dftd3 library's, with zero damping for RPBE and Becke–Johnson damping for HSE06. The free adsorbate is in a box, at Γ. The DFT code's cutoffs are the middle of a smooth edge, and its single points have its search for lower electronic states. The slab's runs have no spin, and that with the adsorbate was tested for a magnetic state."}, "known_errors": {"beyond DFT": "This sort of face and adsorbate is unchecked against measurements. Against 25 measured energies of small molecules on bare MgO, TiO₂ and ZnO, RPA+rSE erred by 0.15 eV (24%) on average, nearly all by binding too strongly, which met our marks; RPA erred by 0.09 eV (15%) on average, which met our marks; r²SCAN+rVV10 erred by 0.12 eV (20%) in the same cases. In 76 adsorptions on covalent faces, mostly weak ones (with a median of 0.4 eV), correcting a cluster to CCSD(T) moved RPA+rSE by 0.03 eV (6%) on average, and the RPA alone lay 0.09 eV (17%) from the result. In tests of convergence alone, a finer mesh or a higher response cutoff moved the RPA by 0.01 eV (1%) on average.", "the functionals": "Against 25 measured energies of small molecules on bare MgO, TiO₂ and ZnO, r²SCAN+rVV10 passed our check. It missed them by 0.12 eV on average (20% of their mean), always binding too strongly, and changes between like cases by 0.08 eV (23%). The other methods' errors in the energies were 9% in rev-vdW-DF2, 17% in RPBE-D3, 24% in HSE06-D3 and 19% in ωB97M-V. None of those adsorbates had Si, so this case counts as unchecked. In 76 adsorptions of molecules on silicon and, less often, its oxide and nitride, mostly weak ones, the mean differences from our values corrected to CCSD(T) were 8% (0.05 eV) for r²SCAN+rVV10, 10% for rev-vdW-DF2, 12% for ωB97M-V, 15% for RPBE-D3 and 17% for HSE06-D3. In 70 random cases, two searches that were at least as thorough as this one differed by over 0.05 eV in five (by up to 1.2 eV, or about 50%), and in a sixth only one of them found a minimum with the molecule whole. So a lower structure is missed in a few per cent or more. In 25 cases, 1.3 to 2 times the area moved the energy by 0.02 eV on average (1%), and 0.19 at most. In 27 cases on nine crystalline faces, a slab half as thick again moved it by 0.01 eV on average (1%) and 0.08 at most, but on rutile TiO₂(110) the thickness moved it by up to 0.3 eV (12%)."}, "notes": ["Binding on this face changes with the number of layers. On the bare slab, split water is bound about 0.1 eV (6%) more weakly than with five or six.", "In r²SCAN+rVV10 the search also met a lower product of a reaction, so the whole adsorbate is at best metastable."], "doubts": ["Some of these results are doubtful; see the notes after them."], "adsorption_energy_eV": {"RPA+rSE": -0.49, "RPA": -0.46, "r²SCAN+rVV10": -0.63, "rev-vdW-DF2": -0.51, "RPBE-D3": -0.42, "HSE06-D3": -0.68, "ωB97M-V": -0.65}, "agreement": "All the methods agree on the sign.", "parts_of_RPA+rSE_eV": {"without_correlation": 0.0, "RPA_correlation": -0.46, "single_excitations": -0.03}, "structure": {"about": "In Å, from the slab's nearest atom, with z along the outward normal.", "cell_ang": [[11.709, 0.0, 0.0], [4.018, 10.997, 0.0], [0.0, 0.0, 30.0]], "adsorbate": ["Si 0.53 -0.74 3.38", "H 2.00 -0.61 3.41", "H 0.06 -0.11 2.07", "H -0.12 0.15 4.37", "H -0.02 -2.11 3.44"], "nearest_atoms_of_the_slab": ["Sn 0.00 0.00 0.00", "O 1.85 -2.65 1.49", "O -0.62 -1.96 0.14", "O 2.05 -0.09 0.14", "O -2.04 0.10 0.22", "O 0.61 1.95 0.23", "O 4.52 -0.90 1.51", "O -0.71 -4.55 1.51", "O -1.92 2.75 1.51", "Sn 0.60 -3.66 0.32", "Sn 3.23 -1.82 0.32", "Sn -2.64 -1.83 -0.08", "Sn 2.62 1.85 -0.08"]}, "notes_on_the_results": {"doubts": ["In the product from another start the highest filled level lies on the slab, and in HSE06 is 1.8 eV above that of the clean one, when both are counted from the vacuum on the slab's far side. That is close to the clean one's gap on the relaxations' mesh (2.4 eV), given that a transfer of charge also shifts the bands. So electrons have probably gone into the slab's conduction band. That energy may then depend more than usual on the coverage and the functional, and a self-trapped state, which could be lower, wasn't searched for."]}, "run_times": ["the RPA on PBEsol's orbitals, in the DFT code, 2 runs (144 to 149 atoms): 85 to 91 s each on one H200.", "the RPA on PBEsol's orbitals, for the free adsorbate, in the DFT code (5 atoms): 13 s on one H200."]}